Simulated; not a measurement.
{"formula": "Co3O4", "space_group": "Fd-3m", "property": "the optical frequencies, with the atoms that move in each", "method": {"name": "lattice dynamics at Γ, starting from the crystal as relaxed in MS2", "program": "VASP 6.6.1", "run_in": "MS2", "as_run": ["VASP calculated the vibrations at Γ from displacements in MS2, for the relaxed crystal, in its magnetic order and averaged over that order's domains."], "in_general": "The harmonic frequencies at the zone centre of the primitive cell are calculated in the ground state's own method and magnetic order, for a metal or an insulator. They leave out the longitudinal shift, anharmonicity and the rest of the zone, so they can't show that a crystal is stable. Against 15 or more crystals' measurements, r²SCAN's and HSE06's highest frequency was typically 2 or 3% off, more if soft. Our DFT code gives the force constants, or VASP the forces on displaced atoms, from which our own scripts take them. The scripts impose the crystal's symmetry and the acoustic sum rule, and find the modes."}, "notes": ["VASP calculated the vibrations at Γ from displacements in MS2, for the relaxed crystal, in its magnetic order and averaged over that order's domains."], "structure": {"origin_choice": 2, "cell": {"a": 8.065}, "sites": [["Co", "8a", 0.125, 0.125, 0.125], ["Co", "16d", 0.5, 0.5, 0.5], ["O", "32e", 0.2636, 0.2636, 0.2636]], "relaxed_in": "MS2", "starting_structure": "a measured one from the Crystallography Open Database"}, "values": {"lowest_optical_vibration_at_Γ_in_cm⁻¹": 198, "highest_vibration_at_Γ_without_the_longitudinal_shift_in_cm⁻¹": 695}, "notes_on_the_results": {"notes": ["Optical vibrations at Γ in cm⁻¹, each with the element that has the largest share of its kinetic energy: 198 (×3, 93% Co), 224 (×3, 88% Co), 236 (×3, 76% Co), 364 (×2, 96% Co), 395 (×3, 92% Co), 467 (×3, 100% O), 477 (100% Co), 501 (×2, 100% O), 533 (×2, 96% O), 536 (×3, 96% O), 537 (×3, 76% O), 579 (×3, 70% O), 624 (×3, 97% O), 664 (×3, 84% O), 683 (100% O), 695 (100% O). In a polar crystal these are the transverse frequencies.", "Each element's frequency in cm⁻¹, if one of its atoms moved in every primitive cell, all in step, with the other atoms held, as a root mean square over sites and directions: Co 342 and O 547. The root mean square of all the frequencies at Γ, with the three acoustic ones as zero, is 470 cm⁻¹."]}, "run_times": {"this_calculation": ["VASP, MS2 forces in one displaced cell for Γ phonons, 14 runs (28 atoms, 64 k-points, spin-polarised): 21 to 62 min each on 16 vCPUs, summing to 7.3 h."]}}